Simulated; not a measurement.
{"formula": "GaSb", "space_group": "F-43m", "property": "sound speeds, the Debye temperature, and rough estimates of the thermal conductivity", "method": {"name": "Christoffel's equation for sound, starting from the crystal as relaxed in revPBE", "program": "dft", "run_in": "revPBE", "by_quantity": ["Debye temperature, longitudinal speed of sound, transverse speed of sound: revPBE, from the elastic constants"], "in_general": "The elastic constants, from strained cells in the ground state's own method, give the speeds and the Debye temperature. Cahill's model gives the conductivity of a glass, and Slack's formula a rough one for the crystal, with no scattering calculated and the anharmonicity guessed from Poisson's ratio. In our test on 51 measured crystals, with r²SCAN's elastic constants, Slack's was typically off by a factor of 2.6, either way. The ground state's own program gives the stresses. Our own scripts fit the elastic constants to them, and apply the published formulas."}, "values": {"longitudinal_sound_speed_of_a_polycrystal_in_km/s": 3.91, "shear_sound_speed_of_a_polycrystal_in_km/s": 2.34, "Debye_mean_of_the_sound_speeds_in_km/s": 2.58, "highest_sound_speed_in_any_direction_in_km/s": 4.14, "lowest_sound_speed_in_any_direction_in_km/s": 1.98, "acoustic_impedance_of_a_polycrystal_in_MRayl": 20.2, "Debye_temperature_from_the_elastic_constants_in_K": 245, "least_lattice_thermal_conductivity_at_300_K_by_Cahill's_model_in_W/(m_K)": 0.47, "lattice_thermal_conductivity_at_300_K_by_Slack's_formula_in_W/(m_K)": null}, "structure": {"cell": {"a": 6.264}, "sites": [["Ga", "4a", 0, 0, 0], ["Sb", "4c", 0.25, 0.25, 0.25]], "relaxed_in": "revPBE", "starting_structure": "a calculated one from the Materials Project"}, "notes_on_the_results": {"notes": ["Sound, from the elastic constants by the DFT code's revPBE: in a polycrystal 3.91 km/s lengthwise and 2.34 in shear, from a bulk modulus of 41.3 GPa, a shear modulus of 28.4 GPa and a density of 5.17 g/cm³. Its acoustic impedance is 20.2 MRayl.", "The three waves' speeds in km/s are 3.64, 2.62 and 2.62 along a. Over all directions they range from 1.98 to 4.14.", "Debye temperature: 245 K, from a mean speed of 2.58 km/s, which is over the single crystal's directions and weights the slowest waves most.", "Cahill's model gives 0.47 W/(m K) at 300 K for the conductivity that its lattice would have as a glass, which is roughly the least that it could have.", "In revPBE it is a metal, whose electrons carry and scatter heat, so Slack's estimate is left out."]}, "run_times": {"this_calculation": ["revPBE relaxation in a fixed cell for the elastic constants, 2 runs (2 atoms, 19×19×19 k-mesh, 3 steps): 19 to 24 s each on 16 vCPUs (Intel Xeon)."]}}